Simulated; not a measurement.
{"formula": "Ni5GaAl4", "space_group": "P4/mmm", "property": "electric field gradients and quadrupole couplings", "method": {"name": "r²SCAN", "program": "our DFT code", "known_error": "In our tests on 74 crystals, 83 quadrupole couplings of various elements lay typically 10% from the measured ones, and within 25% four times in five, though small ones can be far off."}, "notes": ["The gradients are for atoms at rest. Vzz is the tensor's principal value of largest size. A coupling is the size of eQVzz/h, for the isotope's tabulated quadrupole moment Q (Stone, IAEA, INDC(NDS)-0833, 2021). A site's number counts its element's sites in the structure's order."], "caution": "Some of these results are doubtful; see the notes after them.", "values": {"sites": {"Ni1": {"Vzz_1e21_V_per_m2": -0.1, "asymmetry": 0.0, "isotope": "61Ni", "quadrupole_coupling_size_MHz": 0.408, "highest_NQR_line_MHz": 0.204}, "Ni2": {"Vzz_1e21_V_per_m2": null}, "Ni3": {"Vzz_1e21_V_per_m2": null}, "Ga": {"Vzz_1e21_V_per_m2": -1.22, "asymmetry": 0.0, "isotope": "69Ga", "quadrupole_coupling_size_MHz": 5.04, "highest_NQR_line_MHz": 2.52}, "Al1": {"Vzz_1e21_V_per_m2": -0.02}, "Al2": {"Vzz_1e21_V_per_m2": 0.21, "asymmetry": 0.0, "Vzz_axis": "along c", "isotope": "27Al", "quadrupole_coupling_size_MHz": 0.753, "highest_NQR_line_MHz": 0.226}}}, "structure": {"cell": {"a": 2.87, "c": 14.293}, "sites": [["Ni", "1a", 0, 0, 0], ["Ni", "2g", 0, 0, 0.1998], ["Ni", "2g", 0, 0, 0.3994], ["Ga", "1d", 0.5, 0.5, 0.5], ["Al", "2h", 0.5, 0.5, 0.0999], ["Al", "2h", 0.5, 0.5, 0.2995]], "relaxed_in": "r²SCAN", "starting_structure": "a calculated one from the Alexandria database"}, "ground_state": {"method": "r²SCAN", "program": "our DFT code", "energy_above_hull_meV_per_atom": 6, "magnetic_order": "none"}, "notes_on_the_results": {"notes": ["In 10²¹ V/m², Vzz comes out as +0.04 (asymmetry 0.00) at Ni2 and −0.16 (asymmetry 0.00) at Ni3. That isn't given as a value, since it changes much with the k-points.", "By Löwdin's projections, Al1's p orbital along the axis of Vzz holds 0.82 electrons, and the two across it 0.82 each on average; Al2's p orbital along the axis of Vzz holds 0.81 electrons, and the two across it 0.82 each on average. These counts move charge from anions to cations, so they compare only between sites with like neighbours, and to about 0.03 electron. In our tests an imbalance of under 0.2 electron followed the gradient poorly.", "The gradient at Ni1 is less sure than the known error says. In our repeats of gradients over 0.3 × 10²¹ V/m² that passed our other checks, our DFT code's and VASP's sizes differed by over a quarter at 17 of 48 sites of Ni and 12 of 44 of Ir, against 4% of all others.", "At Ni1 and Ga, a coarser mesh of k-points may change the gradient by up to a quarter, or by 0.04 × 10²¹ V/m² where it is small.", "At Al1 the asymmetry comes out as 0.00, with Vzz along c, and 27Al's coupling and highest NQR line as 0.069 and 0.021 MHz. Only Vzz is given as a value, and it shows only that the gradient is near zero, since in a metal so small a one may be mostly the k-mesh's noise."]}, "run_times": {"this_property": ["Our DFT code, r²SCAN single point with electric field gradients (10 atoms, 3,136 k-points): 26 s on 16 vCPUs (AMD EPYC).", "Our DFT code, r²SCAN single point with electric field gradients (10 atoms, 1,536 k-points): 34 s on 4 vCPUs (AMD EPYC).", "Our DFT code, r²SCAN single point (10 atoms, 864 k-points): 27 s on 4 vCPUs (AMD EPYC).", "Together these used 11 vCPU-minutes."]}}